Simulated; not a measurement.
{"formula": "K2CdU2Se6", "space_group": "C2/m", "property": "magnetic ground state among collinear orders", "method": {"name": "r²SCAN+rVV10", "program": "dft", "known_error": "On compounds of Ce, Yb and the actinides in our tests, it told rightly whether a magnet has a net moment or is an antiferromagnet in 29 of 41, and gave moments to 30 of 43 that have no magnetic order. Its competing phases and elements may have used any of our builds. Put on one zero, their energies agreed within 0.13 meV per atom in nine of ten, but about one magnetic run in fifty ended in another state."}, "notes": ["The moments are spins alone, and a site's is that within a sphere whose radius is about 0.4 of its atom's shortest bond.", "A label such as Se1 counts that element's sites, in the structure's order.", "The values with spin–orbit coupling rest on a further run, with no atom moved and the spins started along c. All the others leave it out. A small change in an actinide's spin doesn't show that the coupling matters little.", "The polarisation is averaged over about 0.1 eV.", "A partly filled 5f shell has several states in r²SCAN, and a calculation can end in one that is up to 0.1 eV per atom above the lowest, with another gap and another ranking of the magnetic orders.", "The moments on uranium are the spins alone, without the orbital moment, which opposes the spin and is usually as large or larger. The real moments on uranium, and their order, may be quite different, or they may vanish.", "The ground state's two gaps alone don't show whether spin–orbit coupling has inverted the bands.", "r²SCAN+rVV10 can give a metal moments that are too large, or that the real one lacks, and can choose the wrong order."], "caution": "Some of these results are doubtful; see the notes after them.", "structure": {"cell": {"a": 7.096, "b": 12.392, "c": 8.056, "beta": 106.46}, "sites": [["K", "4g", 0, 0.162, 0], ["Cd", "2c", 0, 0, 0.5], ["U", "4h", 0, 0.3339, 0.5], ["Se", "4i", 0.2711, 0, 0.2963], ["Se", "8j", 0.2372, 0.1714, 0.706]], "relaxed_in": "r²SCAN+rVV10", "starting_structure": "a calculated one from the Alexandria database"}, "values": {"magnetic_order": "ferromagnetic", "kind_of_order_is_decided_in_this_method": false, "net_moment_μB_per_formula_unit": 4.0, "magnetisation_T": 0.14, "site_moments_μB": {"U": 2.03, "Se1": -0.08, "Se2": -0.08}, "spin_polarisation_at_fermi_level_percent": 100, "whole_band_gap_of_the_insulating_spin_eV": 2.68, "with_spin_orbit": {"sizes_of_spin_moments_μB": {"U": 1.88}, "net_spin_moment_μB_per_formula_unit": 3.78}, "without_it_on_the_same_k_points": {"sizes_of_spin_moments_μB": {"U": 2.03}, "net_spin_moment_μB_per_formula_unit": 4.0}, "list_of_orders": [{"order": "spins opposed in none of the U–U pairs at 4.11 Å, none at 7.10 Å and all at 8.06 Å", "energy_meV_per_magnetic_atom": 0.0}, {"order": "parallel spins", "energy_meV_per_magnetic_atom": 0}, {"order": "spins opposed in 1/3 of the U–U pairs at 4.11 Å, all at 7.10 Å and none at 8.06 Å", "energy_meV_per_magnetic_atom": 16.5}, {"order": "spins opposed in 1/3 of the U–U pairs at 4.11 Å, all at 7.10 Å and all at 8.06 Å", "energy_meV_per_magnetic_atom": 16.6}, {"order": "spins opposed in all of the U–U pairs at 4.11 Å, none at 7.10 Å and none at 8.06 Å", "energy_meV_per_magnetic_atom": 79}]}, "ground_state": {"method": "r²SCAN+rVV10", "program": "dft", "energy_above_hull_meV_per_atom": 27}, "notes_on_the_results": {"notes": ["By their coarse meshes of k-points, the list's energies can be several meV off.", "The magnetic order is undecided, since the lowest states are too close to rank with confidence. One of them has opposed spins and no net moment, and the values are for another.", "This is the lowest state found from 14 collinear starts. The list's distances and energies, per U, are from rougher runs with fewer k-points, on the structure relaxed from parallel spins. With the full k-points, and relaxed only where that promised a gain, the best other state lies within 0.1 meV per U of it. The list leaves out further states, from +18.1 up.", "It is a half-metal, with its gap in the minority spin. r²SCAN puts the filled 5f levels of uranium too high and the empty ones too low, which can close a gap, and then makes its magnetic order and spin polarisation unreliable."]}}